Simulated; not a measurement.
{"formula": "Ba6PTe2Br3", "space_group": "C2/m", "property": "electric field gradients and quadrupole couplings", "method": {"name": "r²SCAN+rVV10", "program": "dft", "known_error": "In our tests on 74 crystals, 83 quadrupole couplings of various elements lay typically 10% from the measured ones, and within 25% four times in five, though small ones can be far off."}, "notes": ["The gradients are for atoms at rest. Vzz is the tensor's principal value of largest size. A coupling is the size of eQVzz/h, for the isotope's tabulated quadrupole moment Q (Stone, IAEA, INDC(NDS)-0833, 2021). A site's number counts its element's sites in the structure's order.", "Spin–orbit coupling is left out, which can move the gradients at and beside Te. In our tests it moved some heavy elements' by next to nothing, and Bi's in Bi₂Se₃ by over half."], "caution": "Some of these results are doubtful; see the notes after them.", "structure": {"cell": {"a": 8.362, "b": 14.446, "c": 8.076, "beta": 110.15}, "sites": [["Ba", "4i", 0.2311, 0, 0.7603], ["Ba", "8j", 0.2351, 0.1561, 0.2381], ["P", "2a", 0, 0, 0], ["Te", "4g", 0, 0.3339, 0], ["Br", "2d", 0, 0.5, 0.5], ["Br", "4h", 0, 0.1727, 0.5]], "relaxed_in": "r²SCAN+rVV10", "starting_structure": "a calculated one from the Alexandria database"}, "values": {"sites": {"Ba1": {"Vzz_1e21_V_per_m2": 3.36, "asymmetry": 0.94, "isotope": "137Ba", "quadrupole_coupling_size_MHz": 19.2, "highest_NQR_line_MHz": 10.9}, "Ba2": {"Vzz_1e21_V_per_m2": -3.11, "asymmetry": 0.94, "isotope": "137Ba", "quadrupole_coupling_size_MHz": 17.7, "highest_NQR_line_MHz": 10.1}, "P": {"Vzz_1e21_V_per_m2": 0.84, "asymmetry": 0.11}, "Te": {"Vzz_1e21_V_per_m2": 3.48, "asymmetry": 0.05}, "Br1": {"Vzz_1e21_V_per_m2": -2.81, "asymmetry": 0.78, "Vzz_axis": "at 52° to its shortest bond (to Ba)", "isotope": "79Br", "quadrupole_coupling_size_MHz": 21.0, "highest_NQR_line_MHz": 11.5}, "Br2": {"Vzz_1e21_V_per_m2": -2.75, "asymmetry": 0.4, "Vzz_axis": "at 51° to its shortest bond (to Ba)", "isotope": "79Br", "quadrupole_coupling_size_MHz": 20.5, "highest_NQR_line_MHz": 10.5}}}, "ground_state": {"method": "r²SCAN+rVV10", "program": "dft", "energy_above_hull_meV_per_atom": 10, "magnetic_order": "none"}, "notes_on_the_results": {"notes": ["By Löwdin's projections, Br1's p orbital along the axis of Vzz holds 1.80 electrons, and the two across it 1.79 each on average; Br2's p orbital along the axis of Vzz holds 1.80 electrons, and the two across it 1.79 each on average. These counts move charge from anions to cations, so they compare only between sites with like neighbours, and to about 0.03 electron. In our tests an imbalance of under 0.2 electron followed the gradient poorly.", "At Ba1, Ba2, P and Te, a coarser mesh of k-points may change the gradient by up to a quarter, or by 0.04 × 10²¹ V/m² where it is small.", "Where the asymmetry is near 1, Vzz's sign and axis say little."]}, "run_times": {"this_property": ["r²SCAN+rVV10 single point with electric field gradients, 2 runs (12 atoms): 14 s (6×6×6 k-mesh) and 41 s (8×8×8 k-mesh) on 16 vCPUs.", "r²SCAN+rVV10 single point (12 atoms, 6×6×6 k-mesh): 19 s on 16 vCPUs (AMD EPYC).", "Together these used 20 vCPU-minutes."]}}